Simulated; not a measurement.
{"material": "amorphous MgSiO₃ on monolayer WSe₂", "family": "amorphous insulators on monolayer channels", "design": {"channel": "WSe2", "host": "Mg", "guest": "Si", "share": 0.5, "nitrogen": 0}, "what": "one periodic stack of amorphous MgSiO₃ and monolayer WSe₂, with two interfaces", "formula": "Mg29W12H8O91Se24Si29", "method": "A stack is periodic, with one perfect trigonal prismatic sheet of 12 formula units between the two faces of a film of the insulator. The film was melted and quenched alone by the learned potential PET-MAD, with every mass set to 25 u, and four hydrogens on each face, which extra anions balance (two H₂O in an oxide). Restraints kept it within 21 Å, the anions apart, and each hydrogen on an anion near its face. That potential, with D3's dispersion, laid the sheet on the film and set the stack's height. Then r²SCAN+rVV10 relaxed its atoms for up to about eight steps at Γ, and r²SCAN at one other k-point lined up the sheet and the film's middle by the potentials at their atoms. The insulator's edges are medians over 6 cells of the glass alone, which PET-MAD quenched and r²SCAN relaxed. They are from PBE0 with 1/ε∞ of exact exchange, in one snapshot of PET-MAD's zero-point and 300 K vibrations. The sheet is cut from the 2H crystal, as r²SCAN+rVV10 relaxes that. Its edges are the free sheet's in HSE06, each moved as spin–orbit coupling moves r²SCAN's. The code is our DFT code, but for the crystal, the spin–orbit shifts and the glass's ε∞, which are VASP's.", "check_against_measurements": {"summary": "This method failed its check, against 20 barriers for holes by photoemission on MoS₂ and WS₂ of one or more layers. A change of insulator was 1.31 eV off (root mean square), where 0.5 was allowed and predicting no change gives 1.28. The values were 1.0 eV off, and the worst, one each of TiO₂ and ZnO, 2.5 eV. Three changes of channel on silica were 0.95 eV off, against 0.57. Six conduction edges by internal photoemission were from 0.4 eV too low to 1.4 eV too high. These figures are from before hydrogen was tethered to the anions in the melt. The channel's gap, which the barrier for electrons subtracts, is unchecked, as are the density, the permittivity and the bonds.", "properties": {}}, "caveats": ["The barriers rest on the dipoles of the film's faces, which the potential and the assumed amount of hydrogen set, and the standard errors leave that out. The potential feels no long-range field, and nothing keeps a film unpolarised. So a stack's barriers are for the film's middle, between faces whose own can differ by 2 eV. An insulator that is grown on a sheet may meet it quite differently, and its screening of the sheet's gap isn't included.", "A stack has a gap if r²SCAN gives it over 0.3 eV at its one k-point. The others are averaged in, and the mean is unsound if they are the majority.", "By our own rule, a cell is partly crystallised if its cations' strongest Bragg peak is over half a perfect crystal's. Glassy ones have 0.15 to 0.4 of it, and some lie between.", "The hybrid's gaps of these glasses can miss those of real films by about 2 eV either way. Silica's is 9.9 eV against a measured 8.9 (Afanas'ev and Stesmans, 2000).", "The quick quench leaves defects in some films, such as molecules of water, or silicon with under four anions."], "against_photoemission": "This very pair wasn't compared. In the check's SiO₂ on multilayer WSe₂, the insulator's conduction edge over the channel's valence edge is 0.41 eV below one group's measured value. This design may miss by another amount.", "this_stack": {"electron_barrier_ev": 2.003, "hole_barrier_ev": 4.094, "r2scan_gap_at_one_k_point_ev": 2.298}, "mean_of_all_stacks": {"electron_barrier_ev": 2.316, "hole_barrier_ev": 3.781, "percent_with_a_gap": 100.0}, "partly_crystallised": false, "strongest_bragg_peak_of_the_cations": 0.158, "closest_pair_across_without_hydrogen": {"atoms": "Se–O", "angstrom": 3.13}, "hydrogens_on_no_anion": 0, "oxygens_with_two_or_more_hydrogens": 0, "silicons_with_under_four_anions": 0, "quench_ps": 15.3, "structure_from_learned_potential": {"lattice_angstrom": [[11.424, 0.0, 0.0], [-5.712, 9.894, 0.0], [0.0, 0.0, 27.683]], "sites_fractional": [["W", 0.1516, 0.6613, 0.0527], ["Se", 0.8186, 0.3274, 0.9928], ["Se", 0.8188, 0.3274, 0.1134], ["W", 0.3195, 0.9937, 0.0532], ["Se", 0.9854, 0.6607, 0.9926], ["Se", 0.9858, 0.6607, 0.1134], ["W", 0.1506, 0.159, 0.0536], ["Se", 0.8184, 0.827, 0.9932], ["Se", 0.8189, 0.8275, 0.1132], ["W", 0.318, 0.4938, 0.0531], ["Se", 0.9856, 0.1606, 0.9931], ["Se", 0.9848, 0.161, 0.1133], ["W", 0.4853, 0.8276, 0.0532], ["Se", 0.1522, 0.4939, 0.9927], ["Se", 0.151, 0.4949, 0.1125], ["W", 0.4857, 0.3258, 0.0532], ["Se", 0.1527, 0.9938, 0.9935], ["Se", 0.152, 0.9929, 0.1134], ["W", 0.6521, 0.661, 0.0535], ["Se", 0.3169, 0.325, 0.9941], ["Se", 0.319, 0.3265, 0.1125], ["W", 0.8187, 0.9943, 0.0531], ["Se", 0.4851, 0.6604, 0.9935], ["Se", 0.4844, 0.6601, 0.1133], ["W", 0.6522, 0.1608, 0.053], ["Se", 0.3194, 0.8276, 0.9928], ["Se", 0.3182, 0.8266, 0.1133], ["W", 0.8202, 0.4941, 0.0533], ["Se", 0.4854, 0.1602, 0.9928], ["Se", 0.486, 0.1603, 0.1134], ["W", 0.9854, 0.8266, 0.0531], ["Se", 0.6532, 0.4939, 0.994], ["Se", 0.6526, 0.4938, 0.1133], ["W", 0.9845, 0.3273, 0.0529], ["Se", 0.652, 0.994, 0.993], ["Se", 0.652, 0.9942, 0.1132], ["O", 0.8506, 0.8744, 0.6103], ["Si", 0.8766, 0.3293, 0.3534], ["Si", 0.7809, 0.1647, 0.7484], ["O", 0.6514, 0.4571, 0.4478], ["Mg", 0.8067, 0.777, 0.4174], ["Mg", 0.311, 0.1944, 0.538], ["O", 0.275, 0.5669, 0.5426], ["O", 0.1117, 0.2746, 0.8195], ["O", 0.7356, 0.0217, 0.6108], ["Si", 0.5843, 0.4737, 0.5752], ["Mg", 0.8579, 0.8026, 0.5409], ["Si", 0.1396, 0.2451, 0.5907], ["Si", 0.3153, 0.9382, 0.8002], ["O", 0.246, 0.2613, 0.7468], ["Mg", 0.3824, 0.1995, 0.7554], ["Mg", 0.1599, 0.5108, 0.2474], ["O", 0.6857, 0.19, 0.7098], ["O", 0.215, 0.7952, 0.4218], ["Mg", 0.5915, 0.9401, 0.8093], ["O", 0.923, 0.6853, 0.3854], ["Si", 0.6858, 0.1553, 0.4837], ["O", 0.3837, 0.2638, 0.4467], ["Si", 0.3978, 0.7224, 0.3229], ["Mg", 0.8464, 0.9398, 0.8514], ["O", 0.3886, 0.8552, 0.339], ["O", 0.6897, 0.9504, 0.8679], ["Mg", 0.5086, 0.6215, 0.4034], ["Si", 0.5403, 0.0954, 0.6823], ["O", 0.4913, 0.5405, 0.5904], ["O", 0.4794, 0.023, 0.8077], ["O", 0.9426, 0.2542, 0.7349], ["O", 0.0858, 0.4151, 0.4826], ["O", 0.2688, 0.9327, 0.6145], ["O", 0.6097, 0.7235, 0.6712], ["O", 0.634, 0.5702, 0.7385], ["O", 0.7785, 0.2228, 0.8025], ["O", 0.6144, 0.389, 0.6133], ["Si", 0.9898, 0.7204, 0.3316], ["O", 0.9882, 0.1267, 0.5747], ["O", 0.0167, 0.8048, 0.7682], ["O", 0.0285, 0.8036, 0.5719], ["Si", 0.3105, 0.3436, 0.4242], ["Mg", 0.5491, 0.639, 0.794], ["Si", 0.1917, 0.8863, 0.562], ["O", 0.2642, 0.4503, 0.2077], ["O", 0.8833, 0.6014, 0.2962], ["O", 0.4624, 0.4621, 0.9043], ["O", 0.1288, 0.602, 0.7468], ["Si", 0.7069, 0.1476, 0.5983], ["O", 0.5026, 0.3503, 0.5276], ["Si", 0.2235, 0.4399, 0.5062], ["O", 0.6968, 0.8419, 0.5314], ["Mg", 0.974, 0.3129, 0.662], ["Mg", 0.5839, 0.8495, 0.7154], ["Mg", 0.142, 0.1047, 0.8311], ["Si", 0.492, 0.3822, 0.8613], ["O", 0.9374, 0.4011, 0.301], ["Si", 0.8827, 0.0288, 0.6171], ["O", 0.0071, 0.4211, 0.3951], ["O", 0.9767, 0.075, 0.2969], ["O", 0.2414, 0.6442, 0.659], ["Si", 0.641, 0.6762, 0.3157], ["O", 0.8336, 0.818, 0.7167], ["Mg", 0.7992, 0.5677, 0.493], ["Si", 0.3553, 0.7359, 0.5407], ["O", 0.2424, 0.7802, 0.5411], ["Si", 0.9163, 0.9259, 0.3214], ["O", 0.8946, 0.7595, 0.4753], ["O", 0.3446, 0.6479, 0.273], ["Mg", 0.3562, 0.8353, 0.6399], ["Si", 0.2602, 0.3515, 0.7953], ["O", 0.1286, 0.716, 0.3313], ["Mg", 0.9645, 0.1274, 0.3965], ["O", 0.6638, 0.0099, 0.4662], ["Si", 0.1286, 0.8684, 0.7229], ["Mg", 0.7411, 0.503, 0.3817], ["O", 0.1214, 0.9886, 0.6951], ["O", 0.2361, 0.009, 0.5256], ["O", 0.2737, 0.8986, 0.7416], ["Mg", 0.2897, 0.6591, 0.7896], ["O", 0.5636, 0.5601, 0.2775], ["O", 0.8258, 0.2866, 0.6183], ["O", 0.1893, 0.3891, 0.2994], ["Si", 0.9003, 0.49, 0.2625], ["O", 0.5954, 0.5098, 0.8255], ["O", 0.6719, 0.6275, 0.3676], ["Mg", 0.3201, 0.5491, 0.6163], ["O", 0.4925, 0.7675, 0.7773], ["Mg", 0.0491, 0.129, 0.7259], ["Si", 0.2484, 0.761, 0.3712], ["O", 0.7727, 0.8142, 0.2976], ["Mg", 0.2809, 0.0865, 0.6496], ["O", 0.0802, 0.746, 0.6828], ["Mg", 0.9842, 0.3365, 0.8037], ["O", 0.4377, 0.7655, 0.5916], ["Si", 0.7118, 0.6752, 0.6927], ["O", 0.9006, 0.9429, 0.3793], ["O", 0.7545, 0.3485, 0.3688], ["Si", 0.8951, 0.8472, 0.7711], ["O", 0.2069, 0.3089, 0.5357], ["O", 0.2404, 0.7898, 0.8241], ["O", 0.0168, 0.0085, 0.883], ["O", 0.455, 0.7861, 0.4951], ["O", 0.7206, 0.0042, 0.7531], ["O", 0.1513, 0.2573, 0.4118], ["O", 0.2862, 0.6324, 0.3686], ["O", 0.3782, 0.4419, 0.379], ["Mg", 0.1834, 0.4298, 0.3678], ["O", 0.2678, 0.0499, 0.8065], ["O", 0.6374, 0.7733, 0.4405], ["O", 0.0234, 0.5469, 0.2262], ["O", 0.7221, 0.5944, 0.5502], ["O", 0.8329, 0.267, 0.4624], ["O", 0.5654, 0.1125, 0.6237], ["O", 0.1506, 0.366, 0.6237], ["O", 0.6869, 0.1539, 0.5413], ["O", 0.8748, 0.1887, 0.3549], ["O", 0.4912, 0.9365, 0.6888], ["O", 0.3345, 0.4637, 0.4651], ["O", 0.0605, 0.5099, 0.8357], ["Mg", 0.0242, 0.6373, 0.7984], ["O", 0.3455, 0.303, 0.8323], ["Si", 0.673, 0.4818, 0.7785], ["O", 0.574, 0.2003, 0.4693], ["O", 0.7512, 0.402, 0.2378], ["O", 0.2398, 0.1895, 0.6048], ["Mg", 0.7885, 0.4394, 0.6425], ["Si", 0.1069, 0.6123, 0.6898], ["Mg", 0.6172, 0.7601, 0.5971], ["Mg", 0.9591, 0.7908, 0.6378], ["Si", 0.5355, 0.3195, 0.4716], ["O", 0.9779, 0.0076, 0.7847], ["Mg", 0.6088, 0.2171, 0.8216], ["Mg", 0.0389, 0.7354, 0.4468], ["O", 0.5756, 0.3216, 0.7706], ["O", 0.4299, 0.1399, 0.6948], ["O", 0.0191, 0.868, 0.3137], ["O", 0.7758, 0.779, 0.8101], ["Mg", 0.3777, 0.4902, 0.2638], ["O", 0.9434, 0.5382, 0.4688], ["O", 0.9569, 0.1119, 0.6649], ["O", 0.9713, 0.4868, 0.6699], ["O", 0.3391, 0.5118, 0.7918], ["Si", 0.9636, 0.4151, 0.4531], ["O", 0.8279, 0.5346, 0.7853], ["O", 0.7923, 0.6238, 0.6597], ["O", 0.5528, 0.2891, 0.874], ["Si", 0.6192, 0.8545, 0.4849], ["O", 0.5367, 0.7278, 0.3388], ["H", 0.6871, 0.4276, 0.2489], ["H", 0.9244, 0.1184, 0.3071], ["H", 0.2291, 0.3739, 0.1866], ["H", 0.1352, 0.2939, 0.2921], ["H", 0.0762, 0.516, 0.8698], ["H", 0.5379, 0.51, 0.926], ["H", 0.6702, 0.9691, 0.8998], ["H", 0.039, 0.9983, 0.9155]]}, "structure_after_r2scan": {"lattice_angstrom": [[11.424, 0.0, 0.0], [-5.712, 9.894, 0.0], [0.0, 0.0, 27.683]], "sites_fractional": [["W", 0.1194, 0.6351, 0.053], ["Se", 0.7863, 0.3015, 0.9925], ["Se", 0.7871, 0.3012, 0.1137], ["W", 0.2878, 0.968, 0.0533], ["Se", 0.9531, 0.6343, 0.9925], ["Se", 0.9536, 0.6345, 0.1141], ["W", 0.1184, 0.1335, 0.0531], ["Se", 0.7863, 0.801, 0.9926], ["Se", 0.7862, 0.8009, 0.1136], ["W", 0.2863, 0.4677, 0.0528], ["Se", 0.9525, 0.1342, 0.9925], ["Se", 0.9528, 0.1348, 0.1135], ["W", 0.4527, 0.8009, 0.0533], ["Se", 0.1195, 0.4681, 0.9925], ["Se", 0.1188, 0.4678, 0.1127], ["W", 0.453, 0.2999, 0.0529], ["Se", 0.1202, 0.9668, 0.9935], ["Se", 0.1195, 0.967, 0.1134], ["W", 0.6196, 0.635, 0.0532], ["Se", 0.2849, 0.2992, 0.9928], ["Se", 0.2861, 0.2998, 0.1125], ["W", 0.7869, 0.9678, 0.0531], ["Se", 0.4527, 0.6354, 0.9929], ["Se", 0.4526, 0.6341, 0.1135], ["W", 0.62, 0.1355, 0.0531], ["Se", 0.2868, 0.8015, 0.9927], ["Se", 0.2863, 0.8007, 0.1138], ["W", 0.7883, 0.4682, 0.0535], ["Se", 0.4532, 0.1342, 0.9924], ["Se", 0.4538, 0.1347, 0.1137], ["W", 0.9522, 0.7996, 0.0532], ["Se", 0.6217, 0.4675, 0.9937], ["Se", 0.6199, 0.4676, 0.1134], ["W", 0.9523, 0.3007, 0.0527], ["Se", 0.6197, 0.9681, 0.9931], ["Se", 0.6199, 0.9681, 0.1133], ["O", 0.8563, 0.8794, 0.6106], ["Si", 0.8862, 0.3376, 0.3531], ["Si", 0.7882, 0.171, 0.7487], ["O", 0.6586, 0.4644, 0.4474], ["Mg", 0.8155, 0.784, 0.4178], ["Mg", 0.3187, 0.1981, 0.5377], ["O", 0.2834, 0.5719, 0.5429], ["O", 0.1186, 0.2796, 0.8179], ["O", 0.7422, 0.0279, 0.6104], ["Si", 0.5914, 0.4789, 0.5752], ["Mg", 0.8657, 0.8079, 0.5414], ["Si", 0.1462, 0.2494, 0.59], ["Si", 0.3223, 0.9431, 0.7999], ["O", 0.2521, 0.2669, 0.7446], ["Mg", 0.391, 0.2073, 0.756], ["Mg", 0.1718, 0.5223, 0.2463], ["O", 0.6937, 0.1964, 0.7097], ["O", 0.2243, 0.8024, 0.4226], ["Mg", 0.598, 0.9452, 0.8093], ["O", 0.9314, 0.6933, 0.3858], ["Si", 0.6926, 0.1609, 0.4834], ["O", 0.3914, 0.2699, 0.4465], ["Si", 0.4077, 0.7312, 0.3235], ["Mg", 0.8537, 0.9459, 0.8513], ["O", 0.3973, 0.8632, 0.3398], ["O", 0.6961, 0.9545, 0.8675], ["Mg", 0.5172, 0.6277, 0.4039], ["Si", 0.5476, 0.1014, 0.6825], ["O", 0.4984, 0.5456, 0.5903], ["O", 0.4864, 0.0289, 0.8074], ["O", 0.9496, 0.2593, 0.7346], ["O", 0.0951, 0.4225, 0.4823], ["O", 0.2766, 0.9379, 0.615], ["O", 0.6161, 0.7273, 0.6715], ["O", 0.6425, 0.5755, 0.739], ["O", 0.7858, 0.2292, 0.8027], ["O", 0.6209, 0.3937, 0.6134], ["Si", 0.9984, 0.7281, 0.3321], ["O", 0.9946, 0.1307, 0.5738], ["O", 0.0239, 0.8098, 0.7687], ["O", 0.0362, 0.8093, 0.5728], ["Si", 0.3186, 0.3501, 0.4238], ["Mg", 0.5566, 0.6451, 0.7941], ["Si", 0.1991, 0.8907, 0.5626], ["O", 0.2765, 0.463, 0.2068], ["O", 0.8918, 0.6095, 0.2966], ["O", 0.4518, 0.4593, 0.9023], ["O", 0.1319, 0.6027, 0.7482], ["Si", 0.7128, 0.1533, 0.5978], ["O", 0.5105, 0.356, 0.5274], ["Si", 0.232, 0.4457, 0.506], ["O", 0.7049, 0.8492, 0.5317], ["Mg", 0.9801, 0.3176, 0.6612], ["Mg", 0.5924, 0.8559, 0.7153], ["Mg", 0.1495, 0.1097, 0.831], ["Si", 0.4947, 0.3859, 0.8609], ["O", 0.9476, 0.4111, 0.301], ["Si", 0.8888, 0.0343, 0.6165], ["O", 0.0153, 0.4281, 0.3952], ["O", 0.986, 0.0816, 0.2966], ["O", 0.2473, 0.6468, 0.6607], ["Si", 0.6498, 0.6843, 0.3161], ["O", 0.841, 0.8223, 0.7166], ["Mg", 0.8069, 0.5742, 0.4929], ["Si", 0.3627, 0.7404, 0.5416], ["O", 0.2485, 0.7833, 0.542], ["Si", 0.9251, 0.9335, 0.3217], ["O", 0.9029, 0.7663, 0.4758], ["O", 0.3547, 0.6575, 0.2735], ["Mg", 0.3606, 0.8381, 0.6413], ["Si", 0.2666, 0.3561, 0.7934], ["O", 0.1374, 0.724, 0.332], ["Mg", 0.9723, 0.135, 0.3965], ["O", 0.6716, 0.0158, 0.4657], ["Si", 0.1349, 0.8715, 0.7232], ["Mg", 0.7492, 0.5095, 0.381], ["O", 0.1253, 0.9891, 0.6944], ["O", 0.2439, 0.0125, 0.5255], ["O", 0.2804, 0.9011, 0.7414], ["Mg", 0.2973, 0.6641, 0.7895], ["O", 0.5728, 0.569, 0.2777], ["O", 0.8338, 0.2931, 0.6166], ["O", 0.1988, 0.3978, 0.2988], ["Si", 0.9114, 0.5003, 0.2626], ["O", 0.6013, 0.5157, 0.8264], ["O", 0.6806, 0.6354, 0.3679], ["Mg", 0.3278, 0.5531, 0.6176], ["O", 0.4997, 0.7732, 0.7771], ["Mg", 0.0527, 0.1359, 0.7261], ["Si", 0.2574, 0.7686, 0.3717], ["O", 0.7816, 0.822, 0.2979], ["Mg", 0.287, 0.0915, 0.6501], ["O", 0.0861, 0.7482, 0.6835], ["Mg", 0.9922, 0.3448, 0.8036], ["O", 0.4439, 0.7697, 0.5927], ["Si", 0.7188, 0.6793, 0.6927], ["O", 0.9087, 0.95, 0.3795], ["O", 0.7638, 0.3557, 0.3691], ["Si", 0.9021, 0.8521, 0.771], ["O", 0.2137, 0.3133, 0.5351], ["O", 0.2473, 0.7949, 0.8241], ["O", 0.0242, 0.0123, 0.8823], ["O", 0.4631, 0.7928, 0.4962], ["O", 0.7284, 0.0105, 0.7535], ["O", 0.1591, 0.2648, 0.4117], ["O", 0.2948, 0.6395, 0.3688], ["O", 0.387, 0.4488, 0.3787], ["Mg", 0.1917, 0.4361, 0.3672], ["O", 0.2731, 0.0533, 0.8053], ["O", 0.6454, 0.7792, 0.4411], ["O", 0.0356, 0.5605, 0.2267], ["O", 0.7294, 0.5995, 0.5503], ["O", 0.8413, 0.2732, 0.4634], ["O", 0.573, 0.12, 0.624], ["O", 0.1569, 0.3703, 0.6229], ["O", 0.6884, 0.1559, 0.5409], ["O", 0.8857, 0.1976, 0.3542], ["O", 0.4989, 0.9424, 0.6889], ["O", 0.3437, 0.4704, 0.465], ["O", 0.0668, 0.5149, 0.8379], ["Mg", 0.0328, 0.6438, 0.8008], ["O", 0.3528, 0.3055, 0.829], ["Si", 0.6811, 0.4884, 0.7798], ["O", 0.5821, 0.2073, 0.4686], ["O", 0.7639, 0.4101, 0.2372], ["O", 0.2457, 0.1928, 0.6043], ["Mg", 0.7951, 0.4447, 0.6425], ["Si", 0.1116, 0.6144, 0.691], ["Mg", 0.6243, 0.7649, 0.5972], ["Mg", 0.9678, 0.799, 0.639], ["Si", 0.5432, 0.3263, 0.4712], ["O", 0.9849, 0.0126, 0.7844], ["Mg", 0.6164, 0.2233, 0.8229], ["Mg", 0.0475, 0.7421, 0.4472], ["O", 0.5843, 0.3281, 0.7716], ["O", 0.4365, 0.1448, 0.6955], ["O", 0.0285, 0.8761, 0.3142], ["O", 0.782, 0.7846, 0.8098], ["Mg", 0.3873, 0.4987, 0.2632], ["O", 0.951, 0.5443, 0.4687], ["O", 0.9636, 0.1179, 0.6641], ["O", 0.9764, 0.4897, 0.6705], ["O", 0.3464, 0.5167, 0.7907], ["Si", 0.9716, 0.4212, 0.4531], ["O", 0.8358, 0.5421, 0.7876], ["O", 0.7997, 0.6291, 0.6593], ["O", 0.5557, 0.2938, 0.8746], ["Si", 0.6268, 0.861, 0.4852], ["O", 0.5463, 0.7365, 0.3395], ["H", 0.6973, 0.4339, 0.2466], ["H", 0.9345, 0.1262, 0.3064], ["H", 0.2437, 0.3885, 0.1849], ["H", 0.145, 0.3028, 0.291], ["H", 0.0827, 0.5194, 0.872], ["H", 0.5234, 0.5189, 0.9236], ["H", 0.6764, 0.975, 0.8991], ["H", 0.0448, 0.001, 0.915]]}, "definitions": "The barrier for holes is the channel's valence edge less the insulator's, and that for electrons is the insulator's conduction edge less the channel's. By our own rule, the glass's valence edge passes over one filled level for every 20 anions, which in oxides usually puts it 0.2 to 0.7 eV under the highest, and with nitrogen can put it further. Its conduction edge passes over up to as many empty levels that are spread over fewer than ten atoms.", "run_times": ["r²SCAN and HSE06 on the channel in our DFT code, 2 runs (3 to 12 atoms): 24 to 45 s each on 16 vCPUs (AMD EPYC, Intel Xeon).", "melt, quench and vibrations of the glass with PET-MAD, 6 runs (120 atoms): 3,242 to 4,259 s each on 4 vCPUs (AMD EPYC).", "r²SCAN relaxation of the glass in our DFT code, 6 runs (120 atoms): 161 to 710 s each on 16 vCPUs (Intel Xeon).", "levels of the glass in our DFT code, once with HSE06 and twice with dielectric-dependent PBE0, 6 runs (120 atoms): 285 to 844 s each on 16 vCPUs (AMD EPYC, Intel Xeon).", "melt and quench of the film with PET-MAD, 16 runs (157 atoms): 1,236 to 3,500 s each on 4 vCPUs (AMD EPYC, Intel Xeon).", "relaxation of the sheet on the film with PET-MAD and D3, 16 runs (193 atoms): 312 to 792 s each on 4 vCPUs (AMD EPYC, Intel Xeon).", "r²SCAN+rVV10 relaxation of the stack in our DFT code, 16 runs (193 atoms): 72 to 167 s each on 16 vCPUs (AMD EPYC, Intel Xeon)."]}